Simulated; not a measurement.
{"formula": "AgSnSeS", "space_group": "P4mm", "property": "orbital make-up of the electronic states", "method": {"name": "r²SCAN+rVV10, with Löwdin's projections of the states", "program": "our DFT code", "known_error": "In our tests on 61 crystals, our DFT code and VASP agreed within 0.05 eV on a centre and 1 point on a share nine times in ten, but another choice of orbitals often changes a share by 10 to 60% of itself, and typically moves a centre by 0.1 eV, or by 0.3 for an early metal's d and 0.7 for a metal's p."}, "notes": ["Our DFT code projects the states on free atoms' orbitals, made orthogonal by Löwdin's method, and our own script averages over energy, so counts and shares are approximate.", "A shell's centre is the mean energy of the middle 80% of its filled states, over all its element's atoms, and its marks are the means around their 10% and 90% points. Its count includes its share of the bonds, so a formally empty shell has one too.", "Energies are from the Fermi level, and states are counted down to −12 eV, or −17 for Sn 5s, Sn 5p, Se 4p and S 3p. A shell may have gaps between its marks, so its centre is a mean and needn't be a level. Weight in a distant band can pull a mark far out, and the centre too.", "Densities of states are of both spins, and are converged to about 5%, except beside narrow peaks and in dips. Those at the Fermi level are averaged over about 0.1 eV, so beside a steep edge they take in its tail.", "The rest of the states lies in shells that aren't named, such as most elements' outer s, or in no orbital, as between the atoms. Most metals' empty p shells aren't projected on, so their neighbours' counts and shares take in part of that weight.", "These states are calculated without spin–orbit coupling, which would split Se 4p and Sn 5p."], "values": {"filled_shells": {"Ag 4d": {"electrons_per_atom": 9.8, "centre_eV": -3.44, "lower_mark_eV": -4.6, "upper_mark_eV": -1.9}, "Sn 5s": {"electrons_per_atom": 1.6, "centre_eV": -6.92, "lower_mark_eV": -12.3, "upper_mark_eV": -1.2}, "Sn 5p": {"electrons_per_atom": 2.0, "centre_eV": null, "lower_mark_eV": null, "upper_mark_eV": -1.1}, "Se 4p": {"electrons_per_atom": 4.5, "centre_eV": -3.78, "lower_mark_eV": null, "upper_mark_eV": -1.3}, "S 3p": {"electrons_per_atom": 4.8, "centre_eV": -3.12, "lower_mark_eV": -5.4, "upper_mark_eV": -0.8}}, "states_at_the_fermi_level_per_eV_per_atom": 0.3, "mean_states_per_eV_per_atom_in_ranges_from_the_fermi_level": {"−1.5 to 0 eV": 0.48, "−0.3 to 0 eV": 0.32, "0 to 0.3 eV": 0.28, "0 to 1.5 eV": 0.17}, "shares_at_the_fermi_level_percent": {"S 3p": 34, "Se 4p": 18, "Ag 4d": 15, "Sn 5p": 15, "Sn 5s": 13, "the rest": 5}, "states_at_the_fermi_level_per_eV_per_atom_of_its_element": {"Ag 4d": 0.18, "Sn 5s": 0.16, "Sn 5p": 0.18, "Se 4p": 0.22, "S 3p": 0.41}}, "structure": {"cell": {"a": 3.848, "c": 6.179}, "sites": [["Ag", "1a", 0, 0, 0], ["Sn", "1b", 0.5, 0.5, 0.4431], ["Se", "1a", 0, 0, 0.5508], ["S", "1b", 0.5, 0.5, 0.0479]], "relaxed_in": "r²SCAN+rVV10", "starting_structure": "a calculated one from the Alexandria database"}, "ground_state": {"method": "r²SCAN+rVV10", "program": "our DFT code", "energy_above_hull_meV_per_atom": 102, "magnetic_order": "none"}, "notes_on_the_results": {"notes": ["Part of Sn 5p lies far down, among the s bands, which pull its lower mark down to −13.8 eV, and can pull its centre too, which comes out at −5.43 eV, so neither is given as a value.", "Part of Se 4p lies far down, among the s bands, which pull its lower mark down to −7.1 eV, so that isn't given as a value.", "Within 1.5 eV of the Fermi level the density of states, per eV and atom and averaged over about 0.1 eV, is highest (0.69) at the lower end of that range. Within 1.5 eV of the Fermi level it is lowest (0.022) at +1.45 eV.", "The remaining notes are on the crystal's structure and ground state.", "The crystal's relaxation began in space group Cm with 4 atoms in the primitive cell, and ended within 0.03 Å of the higher symmetry of space group P4mm."]}, "run_times": {"this_property": ["Our DFT code, r²SCAN+rVV10 single point with density of states (4 atoms, 486 k-points, 3,179-point k-mesh for the density of states): 17 s on 16 vCPUs (AMD EPYC)."]}}